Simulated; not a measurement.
{"material": "amorphous Al₆₂Hf₂₆Ba₁₂ oxide", "family": "amorphous high-κ oxides", "design": {"base": "Al", "second": "Ba", "second_percent": 12, "third": "Hf", "third_percent": 26, "fourth": null, "fourth_percent": 0, "nitrogen": 0}, "nominal_atomic_percent": {"Al": 24.12, "Ba": 4.67, "Hf": 10.12, "O": 61.09}, "method": "One cell of this glass, which learned potentials quenched from the melt and DFT then relaxed. One cell's values scatter about the glass's. Springs kept the hot anions from pairing. So fast a quench leaves more disorder than a real glass has, and the composition may really crystallise or unmix. VASP then calculated the cells in r²SCAN+rVV10 at one k-point, without spin. A cell counts as relaxed if no force is over 0.15 eV/Å. A learned potential proposes how the ions follow a strain or a field, and directions in which it slides are pinned. That can leave one cell's modulus a fifth too high. The moduli are Voigt's averages, an upper bound. Neighbours are counted within 1.32 times the cation's usual distance to its three nearest anions, and their means are over the cations. The mean bond length averages each kind of bond's median. The formation energy is from the elements' crystals and molecules, whose runs had their own cutoff and k-meshes, with no correction. The electrons' responses are plain r²SCAN's. The spectrum is of independent electrons on a finer mesh, with the empty bands raised by HSE06's shift. Tauc's line is fitted where α is 30,000 to 200,000 per cm, and no gap is given where it ends well below the cells' lowest transitions. The index is at 633 nm, from ε∞ in a finite field, with that spectrum's dispersion.", "check_against_measurements": {"summary": "Against measurements on dense films and bulk glasses of oxides and oxynitrides, this method's mean error, and its root-mean-square error in a change, were: density 1% low and 5% (45 cases); Young's modulus 18% low and 21% (29 cases); index 1% high and 3% (34 cases); dielectric constant κ 3% low and 37% (76 cases); Tauc gap 13% low and 23% (31 cases, and 1 with no value). Over amorphous materials of all sorts, they were 1% high and 2% for 50 bond lengths, and 1% high and 13% for 53 coordination numbers. No formation energy or thermal conductivity was compared.", "properties": {"density": {"bar": "met", "least_change_taken_as_resolved": "12%"}, "Young's modulus": {"bar": "missed, with an error in a change of 21% (23% among films), against a bar of 11% and 64% for predicting no change", "least_change_taken_as_resolved": "26%"}, "refractive index": {"bar": "missed, with an error in a change of 4.1% among films, against a bar of 3.5% and 19% for predicting no change", "least_change_taken_as_resolved": "7%"}, "dielectric constant κ": {"bar": "missed, with an error in a change of 37% (45% among films), against a bar of 15% and 90% for predicting no change", "least_change_taken_as_resolved": "57%"}, "Tauc gap": {"bar": "missed, with an error in a change of 23%, against a bar of 9% and 39% for predicting no change", "least_change_taken_as_resolved": "26%"}, "mean bond length": {"bar": "missed, with an error in a change of 2.7% among films, against a bar of 2% and 22% for predicting no change", "least_change_taken_as_resolved": "4%"}, "mean coordination number": {"bar": "missed, with an error in a change of 13% (15% among films), against a bar of 10% and 69% for predicting no change", "least_change_taken_as_resolved": "17%"}}}, "atoms_in_the_cell": {"Al": 24, "Ba": 5, "Hf": 10, "O": 61}, "density_g_per_cm3": 5.059, "youngs_modulus_gpa": 106.966, "mean_coordination": 5.128, "mean_bond_length_angstrom": 2.069, "formation_energy_ev_per_atom": -3.368, "bulk_modulus_gpa": 84.872, "shear_modulus_gpa": 41.461, "failures": [], "structure_from_the_learned_potential": {"cubic_cell_side_angstrom": 11.043, "positions_angstrom": {"Al": [[8.983, 3.81, 8.453], [8.578, 2.29, 0.099], [4.042, 5.977, 3.487], [7.025, 2.887, 5.276], [0.705, 8.669, 10.402], [9.523, 1.162, 6.27], [5.243, 3.49, 10.807], [9.98, 9.024, 7.752], [7.14, 3.432, 2.599], [8.491, 8.225, 2.219], [2.907, 4.327, 5.926], [1.763, 4.563, 3.253], [0.006, 0.686, 0.464], [8.738, 8.679, 10.593], [7.171, 10.927, 0.972], [4.52, 2.791, 2.663], [1.961, 8.772, 7.422], [2.308, 2.901, 0.983], [6.256, 4.971, 8.803], [7.319, 9.438, 6.521], [8.029, 5.713, 4.193], [5.897, 9.254, 10.168], [8.228, 6.401, 6.781], [4.901, 2.585, 7.648]], "Ba": [[0.135, 7.545, 4.397], [1.645, 4.07, 9.015], [10.002, 5.09, 1.299], [1.788, 0.924, 4.769], [3.23, 0.186, 10.757]], "Hf": [[4.993, 7.025, 6.05], [2.456, 6.703, 1.087], [6.22, 0.279, 4.307], [4.769, 8.775, 2.382], [4.591, 10.609, 7.273], [10.953, 4.334, 5.787], [6.436, 6.439, 0.998], [9.349, 11.006, 3.408], [8.14, 0.522, 8.884], [3.921, 7.404, 9.132]], "O": [[0.809, 10.266, 11.017], [9.637, 1.005, 10.467], [5.682, 3.321, 9.086], [4.545, 9.438, 9.094], [7.539, 9.518, 9.62], [8.53, 2.912, 1.7], [4.465, 1.082, 8.489], [8.64, 2.148, 7.813], [5.657, 8.854, 6.572], [1.576, 4.455, 1.44], [7.506, 9.893, 4.856], [5.628, 10.111, 0.642], [4.738, 10.474, 3.314], [10.435, 4.43, 7.823], [7.976, 3.939, 4.268], [6.933, 6.428, 5.531], [6.846, 10.855, 7.528], [3.278, 7.592, 7.145], [4.898, 0.779, 5.733], [5.937, 2.46, 3.79], [10.642, 0.74, 2.181], [3.76, 4.314, 2.928], [10.336, 0.046, 5.086], [10.139, 8.615, 9.514], [8.381, 7.221, 0.485], [3.107, 8.606, 1.243], [3.028, 6.1, 10.291], [2.016, 3.471, 4.665], [3.552, 3.159, 10.822], [4.114, 5.393, 5.224], [7.418, 0.428, 2.601], [4.546, 7.636, 4.125], [8.498, 8.17, 7.129], [6.105, 3.324, 6.614], [8.002, 1.403, 5.227], [1.145, 1.979, 0.084], [3.368, 3.309, 7.237], [0.661, 7.312, 0.494], [8.852, 3.693, 10.172], [6.898, 5.223, 2.528], [0.335, 8.525, 6.889], [1.524, 5.235, 6.518], [9.721, 9.138, 3.098], [8.933, 6.749, 3.122], [8.513, 9.722, 0.959], [0.08, 4.891, 3.773], [5.759, 2.982, 1.38], [3.111, 1.861, 2.196], [5.223, 6.182, 8.036], [7.849, 5.241, 8.087], [9.385, 5.788, 5.636], [6.689, 8.153, 2.24], [1.997, 8.476, 9.193], [4.56, 6.554, 1.807], [9.524, 10.734, 7.609], [7.205, 1.147, 10.725], [2.275, 6.342, 3.159], [10.766, 2.39, 6.015], [6.145, 5.057, 10.62], [2.656, 10.266, 6.852], [5.562, 7.585, 10.475]]}}, "structure_relaxed_by_dft": {"cubic_cell_side_angstrom": 11.036, "positions_angstrom": {"Al": [[8.97, 3.807, 8.427], [8.58, 2.296, 0.094], [4.04, 5.996, 3.497], [7.042, 2.85, 5.279], [0.71, 8.653, 10.412], [9.539, 1.144, 6.287], [5.246, 3.486, 10.804], [9.978, 9.016, 7.751], [7.143, 3.421, 2.611], [8.482, 8.232, 2.213], [2.891, 4.36, 5.948], [1.779, 4.568, 3.254], [11.026, 0.671, 0.498], [8.736, 8.67, 10.576], [7.175, 10.924, 0.962], [4.517, 2.803, 2.677], [1.962, 8.749, 7.431], [2.309, 2.884, 0.977], [6.264, 4.995, 8.814], [7.314, 9.443, 6.506], [8.012, 5.698, 4.178], [5.904, 9.238, 10.161], [8.232, 6.402, 6.764], [4.884, 2.613, 7.667]], "Ba": [[0.105, 7.544, 4.404], [1.586, 4.074, 9.032], [10.017, 5.096, 1.293], [1.792, 0.924, 4.748], [3.221, 0.155, 10.736]], "Hf": [[4.992, 7.04, 6.044], [2.464, 6.659, 1.078], [6.189, 0.265, 4.273], [4.765, 8.763, 2.334], [4.582, 10.604, 7.26], [10.947, 4.325, 5.752], [6.449, 6.427, 1.017], [9.316, 11.016, 3.467], [8.119, 0.531, 8.875], [3.925, 7.402, 9.143]], "O": [[0.793, 10.241, 0.021], [9.627, 0.988, 10.474], [5.69, 3.343, 9.083], [4.57, 9.428, 9.069], [7.54, 9.512, 9.598], [8.528, 2.926, 1.691], [4.456, 1.096, 8.471], [8.648, 2.143, 7.789], [5.651, 8.873, 6.535], [1.611, 4.461, 1.429], [7.506, 9.897, 4.836], [5.632, 10.11, 0.632], [4.711, 10.458, 3.277], [10.412, 4.421, 7.771], [7.987, 3.917, 4.28], [6.929, 6.425, 5.524], [6.838, 10.858, 7.51], [3.289, 7.587, 7.153], [4.861, 0.749, 5.689], [5.941, 2.44, 3.791], [10.613, 0.742, 2.213], [3.753, 4.323, 2.959], [10.352, 0.007, 5.12], [10.146, 8.608, 9.511], [8.375, 7.211, 0.476], [3.126, 8.58, 1.16], [3.044, 6.066, 10.277], [1.997, 3.495, 4.69], [3.557, 3.125, 10.81], [4.093, 5.418, 5.235], [7.407, 0.44, 2.59], [4.547, 7.655, 4.112], [8.489, 8.174, 7.119], [6.093, 3.273, 6.598], [8.032, 1.373, 5.203], [1.125, 1.968, 0.104], [3.359, 3.372, 7.279], [0.669, 7.28, 0.49], [8.877, 3.685, 10.146], [6.874, 5.214, 2.573], [0.338, 8.497, 6.901], [1.497, 5.273, 6.497], [9.686, 9.148, 3.111], [8.912, 6.741, 3.1], [8.498, 9.707, 0.944], [0.08, 4.886, 3.736], [5.755, 2.998, 1.393], [3.098, 1.877, 2.222], [5.253, 6.217, 8.043], [7.849, 5.243, 8.072], [9.382, 5.787, 5.608], [6.683, 8.152, 2.232], [2.008, 8.479, 9.208], [4.559, 6.542, 1.808], [9.525, 10.729, 7.628], [7.194, 1.161, 10.709], [2.273, 6.353, 3.157], [10.772, 2.374, 5.995], [6.154, 5.055, 10.628], [2.646, 10.247, 6.855], [5.551, 7.582, 10.514]]}}, "run_times": ["melt and quench on the learned potential PET-MAD-S 1.6 (with VASP's single points, to correct its pressure), 6 runs (98 to 100 atoms): 2,876 to 5,854 s each on 4 vCPUs (AMD EPYC, Intel Xeon).", "r²SCAN+rVV10 relaxation in VASP, 6 runs (98 to 100 atoms): 191 to 1,172 s each on 16 vCPUs (AMD EPYC, Intel Xeon).", "r²SCAN response to a field in VASP, 4 runs (98 to 100 atoms): 1,277 to 1,869 s each on 16 vCPUs (AMD EPYC).", "r²SCAN+rVV10 force constants in VASP, 4 runs (98 to 100 atoms): 543 to 624 s each on 16 vCPUs (AMD EPYC).", "r²SCAN+rVV10 elastic constants in VASP, 6 runs (98 to 100 atoms): 809 to 1,422 s each on 16 vCPUs (AMD EPYC, Intel Xeon).", "HSE06 levels in VASP, 4 runs (98 to 100 atoms): 201 to 310 s each on 16 vCPUs (AMD EPYC).", "r²SCAN optical spectrum in VASP, 4 runs (98 to 100 atoms): 279 to 937 s each on 16 vCPUs (AMD EPYC)."]}